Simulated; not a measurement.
{"material": "amorphous SiO₂/largely crystalline HfO₂ with an oxide layer of 50% Ge and 50% Ra", "family": "dipole layers between amorphous silica and largely crystalline hafnia", "design": {"dopant": "Ra", "codopant": "Ge", "share": 50}, "added_cations_1e14_per_cm2": {"Ge": 3.63, "Ra": 3.63}, "method": "Learned potentials made this structure. NEP89 quenched the two films, and PET-MAD relaxed them, and then, with every mass set to 25 u, melted the middle of the stack at 5000 K, held it at 3200 K for 4.5 ps, cooled it to 1400 K in 9 ps and then to 100 K, and relaxed it. r²SCAN at 500 eV (PAW, Γ point, dipole correction) then relaxed it for up to 12 steps, towards 0.12 eV/Å. Atoms tagged 0 stayed where the potentials put them, and those tagged 2 moved as one body. The undoped stacks' and crystalline oxides' values were calculated beforehand in the DFT code, with the same PAW files. A threshold shift is the vacuum step of a blank, which is the same stack with a layer of HfO₂, less this stack's.", "check_against_measurements": "This method missed its check: for six elements, differences between mean shifts were 0.32 V off, where 0.25 was allowed and predicting no change gives 0.44. That supports a large change's direction, and not its size. The other quantities are unchecked. No measured shift was compared for Ge. No measured shift was compared for Ra.", "limits": "There is no silicon channel, gate metal or fixed charge, and the layer was put at the interface by hand. The potentials have no explicit long-range electrostatics. PET-MAD's energies favour large dipoles more than r²SCAN's do, so it probably exaggerates differences between layers. The slab's free faces can set its gap. The melt's height is fixed by an assumed volume for each oxide, which the added thickness mostly repeats.", "note": "This is one small glass. Its step scatters from glass to glass by 0.6 to 1.2 V, depending on the layer, so only the mean of many is a prediction. A state's shares are as the DFT code divides it among the atoms, and another division would give other shares.", "zero_of_the_shifts": "The blank only adds HfO₂ to HfO₂, which should shift nothing, yet its vacuum step lies 0.26 ± 0.05 V from that of the stack with no layer, for an unknown cause. So the zero of these shifts is unsure by about that much, and those from the blank were mostly more negative than the measured ones.", "threshold_shift_of_all_cells_V": {"mean": -0.895, "standard_error": 0.082, "cells": 118, "mean_from_the_stack_with_no_layer": -0.644}, "r2SCAN": {"vacuum_step_hafnia_less_silica_eV": 0.428, "slab_gap_eV": 2.962, "highest_filled_state_shares": {"O": 0.95, "Si": 0.0, "Hf": 0.02, "Ra": 0.02, "Ge": 0.01}, "lowest_empty_state_shares": {"O": 0.61, "Si": 0.19, "Hf": 0.0, "Ra": 0.03, "Ge": 0.17}, "threshold_shift_V": -1.987, "largest_force_left_eV_per_angstrom": 0.092, "dopants": {"Ge": {"effective_coordination_number": 3.94, "oxygen_bond_angstrom": 1.761, "share_of_its_oxygens_on_Si": 0.56, "share_of_its_oxygens_on_Hf": 0.31}, "Ra": {"effective_coordination_number": 5.49, "oxygen_bond_angstrom": 2.786, "share_of_its_oxygens_on_Si": 0.13, "share_of_its_oxygens_on_Hf": 0.73}}, "Si_O_Si_bridges": 43, "oxygens_on_one_Si": 10, "O_O_bonds": 0}, "structure_from_the_learned_potentials": {"cell_angstrom": [10.5, 10.5, 29.0], "elements": "O O Si O O O O Si Si O O Si O O O Si O O Si Si Si O O Si O O O Si O O Si Si O O O O O Si Si O O O Si Si O O Si O O Si O O O O O O O O O Si O Si Si O O O O Si Si O O Si O Hf O Hf O Hf Hf O O Hf Hf O O O O Hf O O O O O O O Hf O Hf O Hf O Hf O O Hf O O Hf O O O Hf O Hf O O O O O Hf O O O Hf O O O O Hf Hf O Hf Hf Hf O O O Hf O O O O O Hf O O O Ra Ra O O Ra O O Ge Ge O Ge Ra O Ge O O O", "tags": "01110100010100111001001000001100110001001010111011101010000110101111011111221112112122221122211211111212211122222222111112111212122112122221122211111111111111111111", "positions_angstrom": [[2.293, 9.936, 7.01], [7.774, 0.664, 9.967], [5.683, 8.106, 11.952], [3.092, 5.454, 10.438], [10.026, 10.475, 7.215], [9.108, 6.771, 12.209], [7.614, 9.796, 5.906], [3.198, 8.731, 6.416], [0.568, 2.601, 8.483], [4.028, 1.171, 12.449], [9.346, 1.275, 5.118], [3.799, 1.235, 10.813], [1.461, 1.271, 8.491], [9.196, 4.045, 5.25], [6.214, 2.385, 12.215], [6.56, 6.109, 9.667], [8.171, 5.971, 9.94], [6.15, 9.936, 8.062], [1.002, 10.329, 7.909], [6.781, 3.816, 11.611], [3.392, 6.002, 7.292], [3.493, 7.612, 7.568], [7.339, 4.808, 12.835], [0.441, 7.893, 5.615], [5.853, 1.203, 6.1], [0.282, 7.858, 7.257], [1.754, 5.787, 7.358], [6.083, 5.442, 6.557], [6.653, 7.364, 13.025], [5.155, 0.533, 10.285], [0.398, 6.431, 8.067], [9.341, 2.633, 6.039], [5.945, 4.845, 10.589], [3.603, 2.739, 10.209], [2.081, 8.043, 5.343], [0.166, 2.857, 6.941], [4.703, 9.292, 5.934], [3.026, 4.112, 9.519], [6.062, 10.117, 6.445], [10.09, 9.16, 5.034], [1.985, 5.537, 12.781], [6.029, 2.026, 8.561], [0.877, 4.266, 12.636], [9.2, 10.286, 5.81], [0.824, 9.42, 9.278], [1.486, 3.784, 9.108], [1.537, 9.551, 10.715], [9.614, 5.577, 7.471], [0.69, 10.202, 11.929], [5.621, 0.868, 12.81], [9.849, 2.25, 9.456], [6.267, 6.156, 8.0], [4.2, 7.449, 12.368], [4.55, 5.86, 6.09], [2.75, 0.074, 10.491], [10.116, 6.56, 5.103], [7.469, 5.895, 5.784], [5.995, 3.833, 6.561], [8.076, 2.392, 7.018], [6.333, 0.588, 9.211], [5.838, 9.71, 12.304], [9.087, 5.544, 5.895], [8.715, 1.893, 10.518], [3.85, 4.76, 8.261], [1.855, 8.043, 11.29], [10.307, 4.705, 11.471], [6.038, 7.508, 10.438], [9.555, 5.986, 10.791], [6.465, 2.39, 7.043], [7.947, 3.304, 10.64], [0.16, 6.527, 9.682], [7.871, 6.323, 13.225], [6.311, 4.645, 20.316], [8.081, 0.746, 19.82], [4.609, 0.531, 21.957], [8.101, 1.793, 23.535], [1.022, 9.978, 18.258], [1.092, 6.094, 19.824], [2.793, 3.389, 18.546], [6.347, 2.944, 23.964], [6.335, 1.918, 20.122], [6.255, 8.675, 18.515], [9.847, 4.379, 22.433], [2.881, 1.935, 20.026], [4.608, 5.781, 21.951], [9.854, 0.503, 23.91], [1.097, 0.536, 21.952], [4.603, 7.041, 23.533], [4.671, 4.716, 18.243], [4.549, 7.427, 18.212], [9.856, 8.194, 23.962], [8.104, 8.509, 22.149], [4.606, 8.508, 22.144], [6.313, 9.882, 20.259], [8.012, 4.568, 18.384], [4.602, 1.793, 23.536], [0.316, 4.113, 14.127], [4.567, 6.053, 19.822], [8.277, 7.199, 17.944], [6.333, 3.364, 18.738], [9.782, 1.896, 20.01], [1.098, 1.794, 23.534], [1.107, 4.697, 18.395], [1.098, 3.26, 22.143], [1.1, 7.044, 23.529], [2.853, 9.905, 20.198], [10.052, 3.57, 16.529], [9.86, 3.402, 18.582], [6.357, 0.503, 23.907], [4.601, 3.255, 22.141], [2.85, 5.751, 23.895], [9.854, 9.631, 22.436], [8.097, 5.787, 21.952], [2.849, 4.374, 22.43], [8.098, 3.26, 22.145], [1.092, 5.784, 21.949], [5.997, 0.877, 14.353], [2.909, 4.646, 20.242], [6.414, 7.164, 19.881], [9.894, 8.668, 18.56], [2.841, 7.175, 19.999], [2.851, 8.191, 23.961], [4.632, 2.19, 18.162], [4.572, 0.782, 19.841], [9.828, 4.662, 20.271], [6.352, 5.751, 23.908], [9.779, 7.2, 20.006], [6.351, 8.193, 23.966], [2.771, 8.642, 18.433], [6.356, 9.626, 22.438], [8.109, 0.536, 21.954], [1.092, 0.8, 19.815], [8.117, 5.986, 19.81], [6.35, 4.378, 22.435], [1.098, 2.188, 18.319], [9.848, 2.945, 23.962], [2.851, 0.502, 23.903], [8.102, 7.041, 23.537], [2.85, 2.943, 23.96], [1.333, 2.722, 12.206], [9.844, 9.882, 20.256], [1.103, 8.511, 22.139], [9.847, 5.752, 23.905], [2.854, 9.627, 22.436], [8.277, 6.497, 14.813], [6.497, 8.334, 16.361], [8.058, 9.827, 18.335], [0.95, 8.233, 14.682], [8.564, 1.198, 15.65], [9.468, 8.735, 16.24], [0.372, 0.855, 14.357], [3.783, 0.796, 15.89], [2.523, 3.432, 16.345], [7.987, 2.101, 18.154], [0.37, 1.276, 12.703], [2.809, 6.625, 11.646], [2.905, 8.741, 16.372], [8.087, 7.648, 16.211], [4.206, 6.292, 15.877], [9.252, 1.535, 12.016], [1.013, 4.292, 15.834], [1.567, 5.935, 15.74], [1.057, 7.468, 18.244], [4.647, 9.981, 18.25]]}, "structure_after_r2SCAN": {"cell_angstrom": [10.5, 10.5, 29.0], "elements": "O O Si O O O O Si Si O O Si O O O Si O O Si Si Si O O Si O O O Si O O Si Si O O O O O Si Si O O O Si Si O O Si O O Si O O O O O O O O O Si O Si Si O O O O Si Si O O Si O Hf O Hf O Hf Hf O O Hf Hf O O O O Hf O O O O O O O Hf O Hf O Hf O Hf O O Hf O O Hf O O O Hf O Hf O O O O O Hf O O O Hf O O O O Hf Hf O Hf Hf Hf O O O Hf O O O O O Hf O O O Ra Ra O O Ra O O Ge Ge O Ge Ra O Ge O O O", "tags": "01110100010100111001001000001100110001001010111011101010000110101111011111221112112122221122211211111212211122222222111112111212122112122221122211111111111111111111", "positions_angstrom": [[2.293, 9.936, 7.01], [7.74, 0.641, 9.96], [5.56, 8.109, 11.866], [3.018, 5.504, 10.366], [10.026, 10.475, 7.215], [9.101, 6.702, 12.168], [7.614, 9.796, 5.906], [3.198, 8.731, 6.416], [0.568, 2.601, 8.483], [3.895, 1.202, 12.372], [9.346, 1.275, 5.118], [3.715, 1.23, 10.746], [1.461, 1.271, 8.491], [9.196, 4.045, 5.25], [6.104, 2.357, 12.079], [6.477, 6.136, 9.652], [8.086, 6.033, 9.912], [6.15, 9.936, 8.062], [1.002, 10.329, 7.909], [6.688, 3.78, 11.493], [3.392, 6.002, 7.292], [3.493, 7.612, 7.568], [7.266, 4.761, 12.693], [0.441, 7.893, 5.615], [5.853, 1.203, 6.1], [0.282, 7.858, 7.257], [1.754, 5.787, 7.358], [6.083, 5.442, 6.557], [6.638, 7.368, 12.8], [5.065, 0.525, 10.208], [0.398, 6.431, 8.067], [9.341, 2.633, 6.039], [5.852, 4.845, 10.506], [3.563, 2.744, 10.146], [2.081, 8.043, 5.343], [0.166, 2.857, 6.941], [4.703, 9.292, 5.934], [2.995, 4.129, 9.503], [6.062, 10.117, 6.445], [10.09, 9.16, 5.034], [1.837, 5.491, 12.669], [6.029, 2.026, 8.561], [0.73, 4.234, 12.454], [9.2, 10.286, 5.81], [0.796, 9.394, 9.234], [1.463, 3.806, 9.07], [1.456, 9.559, 10.693], [9.614, 5.577, 7.471], [0.537, 10.265, 11.802], [5.473, 0.874, 12.757], [9.833, 2.224, 9.428], [6.267, 6.156, 8.0], [4.114, 7.393, 12.322], [4.55, 5.86, 6.09], [2.694, 0.04, 10.444], [10.116, 6.56, 5.103], [7.469, 5.895, 5.784], [5.995, 3.833, 6.561], [8.076, 2.392, 7.018], [6.3, 0.585, 9.214], [5.675, 9.71, 12.221], [9.087, 5.544, 5.895], [8.66, 1.909, 10.47], [3.85, 4.76, 8.261], [1.761, 8.067, 11.304], [10.227, 4.639, 11.221], [5.873, 7.53, 10.328], [9.488, 5.987, 10.718], [6.465, 2.39, 7.043], [7.838, 3.29, 10.485], [0.111, 6.587, 9.653], [7.78, 6.27, 13.097], [5.618, 4.822, 19.873], [7.375, 0.901, 19.367], [3.905, 0.707, 21.504], [7.397, 1.968, 23.083], [0.329, 10.163, 17.82], [0.405, 6.266, 19.378], [2.128, 3.55, 18.144], [5.643, 3.12, 23.512], [5.647, 2.087, 19.696], [5.519, 8.853, 18.045], [9.144, 4.554, 21.98], [2.19, 2.097, 19.614], [3.905, 5.956, 21.498], [9.15, 0.678, 23.457], [0.394, 0.712, 21.499], [3.899, 7.216, 23.08], [3.992, 4.892, 17.819], [3.842, 7.608, 17.814], [9.153, 8.369, 23.51], [7.401, 8.684, 21.696], [3.902, 8.683, 21.691], [5.603, 10.045, 19.805], [7.308, 4.737, 17.946], [3.898, 1.969, 23.083], [-0.036, 3.997, 13.814], [3.89, 6.227, 19.375], [7.817, 7.279, 17.556], [5.645, 3.522, 18.313], [9.077, 2.06, 19.574], [0.395, 1.969, 23.081], [0.416, 4.876, 17.922], [0.394, 3.436, 21.69], [0.397, 7.22, 23.076], [2.164, 10.076, 19.75], [9.38, 3.703, 16.118], [9.146, 3.565, 18.162], [5.654, 0.678, 23.454], [3.897, 3.43, 21.688], [2.147, 5.927, 23.442], [9.15, 9.806, 21.983], [7.393, 5.962, 21.499], [2.146, 4.55, 21.977], [7.395, 3.435, 21.692], [0.389, 5.96, 21.496], [5.774, 0.915, 14.291], [2.207, 4.823, 19.801], [5.76, 7.337, 19.381], [9.228, 8.829, 18.166], [2.145, 7.337, 19.564], [2.148, 8.366, 23.508], [3.934, 2.361, 17.759], [3.882, 0.95, 19.387], [9.146, 4.833, 19.818], [5.648, 5.927, 23.456], [9.122, 7.386, 19.647], [5.648, 8.368, 23.513], [2.078, 8.807, 17.989], [5.653, 9.802, 21.985], [7.405, 0.711, 21.501], [0.4, 0.974, 19.378], [7.454, 6.163, 19.371], [5.646, 4.553, 21.982], [0.411, 2.37, 17.912], [9.145, 3.12, 23.51], [2.148, 0.677, 23.45], [7.399, 7.216, 23.084], [2.146, 3.118, 23.508], [1.298, 2.723, 12.03], [9.142, 10.067, 19.819], [0.4, 8.686, 21.686], [9.144, 5.928, 23.452], [2.151, 9.802, 21.983], [8.064, 6.472, 14.674], [5.873, 8.18, 15.975], [7.354, 9.96, 17.891], [0.336, 8.366, 14.356], [8.257, 1.243, 15.414], [8.784, 8.957, 15.835], [0.374, 0.905, 14.254], [3.041, 0.982, 15.464], [1.931, 3.625, 16.002], [7.305, 2.258, 17.73], [0.294, 1.344, 12.623], [2.692, 6.623, 11.621], [2.265, 8.883, 15.972], [7.541, 7.72, 15.875], [3.508, 6.393, 15.528], [9.159, 1.62, 11.986], [0.387, 4.438, 15.568], [0.836, 6.081, 15.333], [0.366, 7.642, 17.813], [3.96, 10.166, 17.786]]}, "run_times": ["melt and quench of 2 cells with the learned potential PET-MAD, 64 runs (164 atoms): 2,034 to 4,594 s each on 4 vCPUs (AMD EPYC, Intel Xeon).", "r²SCAN relaxation, 128 runs (164 atoms): 271 to 3,019 s each on 16 vCPUs (AMD EPYC, Intel Xeon).", "HSE06 single point, 4 runs (164 atoms): 438 to 837 s each on 16 vCPUs (AMD EPYC, Intel Xeon)."]}